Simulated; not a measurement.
{"formula": "WFePt4", "space_group": "P4/mmm", "property": "plasma frequency and Fermi velocity", "method": {"name": "r²SCAN", "program": "The DFT code and BoltzTraP2 26.3.1", "known_error": "In our tests on 28 metals, its plasma frequencies missed the measured ones by 13% in the median and were mostly too high, most of all in the magnets Fe and FeSn, at 1.7 and 2.6 times the measured."}, "notes": ["BoltzTraP2 interpolated the bands from 338 irreducible k-points. The sums over the Fermi surface are at 300 K, without spin–orbit coupling. The plasma frequency is Drude's, unscreened. All electrons are taken to have one mean free path λ, which isn't calculated. Correlations that make electrons heavier are left out.", "These are the figures of the magnetic order that is given, and can change much with that order.", "The remaining notes are on the crystal's structure and ground state.", "r²SCAN puts the magnetic metals Cr, Fe and Co too low in energy beside many of their compounds, so one that has been made can seem unstable, most of all where that element is among its competing phases.", "r²SCAN can give a metal moments that are too large, or that the real one lacks, and can choose the wrong order."], "values": {"plasma_frequency_eV": 6.0, "rms_fermi_velocity_1e5_m_per_s": 5.97, "resistivity_times_mean_free_path_1e-16_ohm_m2": 8.82, "lowest_plasma_frequency_eV": 2.35, "highest_plasma_frequency_eV": 7.16, "resistivity_times_mean_free_path_along_best_axis_1e-16_ohm_m2": 6.25, "resistivity_times_mean_free_path_along_worst_axis_1e-16_ohm_m2": 49.9}, "structure": {"cell": {"a": 2.758, "c": 11.71}, "sites": [["W", "1a", 0, 0, 0], ["Fe", "1d", 0.5, 0.5, 0.5], ["Pt", "2g", 0, 0, 0.3469], ["Pt", "2h", 0.5, 0.5, 0.1641]], "relaxed_in": "r²SCAN", "starting_structure": "a calculated one from the Alexandria database"}, "ground_state": {"method": "r²SCAN", "program": "dft", "energy_above_hull_meV_per_atom": 24, "magnetic_order": "antiferromagnetic"}, "notes_on_the_results": {"notes": ["The plasma frequency is 7.16 eV in the ab plane and 2.35 along c, with a root mean square of 6.00. On their own k-mesh, these sums have 0.57 states per eV and atom at the Fermi level.", "The resistivity times λ is 6.25 × 10⁻¹⁶ Ω m² in the ab plane and 49.9 along c, with a harmonic mean of 8.82."]}, "run_times": {"this_property": ["r²SCAN single point with band energies, 5 runs (12 atoms, 648 k-points, spin-polarised): from 20 s (bands at 64 k-points) to 54 s (bands at 320 k-points) on 16 vCPUs (AMD EPYC), summing to 3.3 min.", "BoltzTraP2, band interpolation and Boltzmann transport, 3 runs (12 atoms, 42 bands): from 20 s (64 irreducible k-points) to 34 s (338 irreducible k-points) on 4 vCPUs (AMD EPYC), summing to 79 s.", "Together these used 58 vCPU-minutes."]}}